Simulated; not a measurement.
{"formula": "Pt7Ag4", "space_group": "C2/m", "property": "electric field gradients and quadrupole couplings", "method": {"name": "r²SCAN", "program": "dft", "known_error": "In our tests on 74 crystals, 83 quadrupole couplings of various elements lay typically 10% from the measured ones, and within 25% four times in five, though small ones can be far off."}, "notes": ["Spin–orbit coupling is left out, which can move the gradients at and beside Pt. In our tests it moved some heavy elements' by next to nothing, and Bi's in Bi₂Se₃ by over half."], "caution": "Some of these results are doubtful; see the notes after them.", "values": {"sites": null}, "structure": {"cell": {"a": 18.634, "b": 2.774, "c": 7.003, "beta": 105.44}, "sites": [["Pt", "2a", 0, 0, 0], ["Pt", "4i", 0.0813, 0, 0.7084], ["Pt", "4i", 0.1841, 0, 0.4504], ["Pt", "4i", 0.4485, 0, 0.6465], ["Ag", "4i", 0.2777, 0, 0.1867], ["Ag", "4i", 0.3618, 0, 0.9218]], "relaxed_in": "r²SCAN", "starting_structure": "a calculated one from the Alexandria database"}, "ground_state": {"method": "r²SCAN", "program": "dft", "energy_above_hull_meV_per_atom": 26, "magnetic_order": "none"}, "notes_on_the_results": {"notes": ["The gradients are for atoms at rest. Vzz is the tensor's principal value of largest size, in 10²¹ V/m², and η its asymmetry. A site's number counts its element's sites in the structure's order. None is given as a value, since a gradient at Pt didn't settle.", "The gradient at Pt1 didn't settle, since its Vzz of about −1.39 changes by 0.49 on a coarser mesh of k-points.", "At Pt2, Vzz = +2.02 towards a neighbouring Pt and η = 0.59. A coarser mesh of k-points changes it by 17%.", "The gradient at Pt3 didn't settle, since its Vzz of about −1.55 changes by 0.45 on a coarser mesh of k-points.", "At Pt4, Vzz = −2.32 at 42° to its shortest bond (to Pt) and η = 0.19. A coarser mesh of k-points changes it by 23%.", "By Löwdin's projections, Pt2's d orbitals hold 9.07 electrons, and dxy + dx²−y² − (dxz + dyz)/2 − dz² is 0.00, with z along the axis of Vzz; Pt4's d orbitals hold 8.95 electrons, and dxy + dx²−y² − (dxz + dyz)/2 − dz² is +0.04, with z along the axis of Vzz. These counts move charge from anions to cations, so they compare only between sites with like neighbours, and to about 0.03 electron. A positive imbalance makes Vzz more positive, but uneven p orbitals, which aren't counted, often outweigh it.", "Vzz at other sites: Ag1 −2.33 (with η = 0.82, so of unsure sign), Ag2 −3.03.", "At another element's site that isn't called unsure, a coarser mesh of k-points may change the gradient by up to a quarter, or by 0.04 × 10²¹ V/m² where it is small."]}, "run_times": {"this_property": ["r²SCAN single point with electric field gradients, 2 runs (11 atoms, 800 eV cutoff): 42 s (560 k-points) and 66 s (1,152 k-points) on 16 vCPUs (AMD EPYC).", "r²SCAN single point (11 atoms, 560 k-points): 25 s on 16 vCPUs (AMD EPYC).", "Together these used 35 vCPU-minutes."]}}